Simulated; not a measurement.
{"formula": "La4As2O3S6", "space_group": "Iba2", "property": "surface energy and band edges", "of": {"face": "(1 0 0)", "termination": "As (out of AsS), with S at 0.42 Å, S at 2.09 Å, S (out of AsS) at 2.93 Å and La at 3.23 Å beneath it as cut"}, "method": {"name": "r²SCAN on a slab, with HSE06 for the band edges that are marked so", "program": "dft", "known_error": "In our tests on ten faces, ionisation energies were on average 0.4 eV off in HSE06 and 0.8 in r²SCAN, and up to 1.1 and 1.7 too low (MgO), and seven faces' affinities 0.3 and 0.4 eV off on average, and up to 0.9 and 1.2; the surface energy is untested."}, "notes": ["The band edges are the crystal's own, and leave out the face's states in the gap.", "The cut isn't flat, but goes round some atoms.", "The cut breaks 7.1 La–S (3.03 to 3.15 Å) and 3.5 As–S (2.31 Å) bonds per nm², for the two new faces together.", "The slab is bare and stoichiometric. A learned potential (PET-OMat) chose its cut and starting positions, from which r²SCAN relaxed it, with its middle held. A reconstruction may have been missed.", "The remaining notes are on the crystal's structure and ground state.", "The gap in r²SCAN is typically 20 to 30% too narrow, by our tests."], "caution": "Some of these results are doubtful; see the notes after them.", "values": {"surface_energy_J_per_m2": 0.55, "ionisation_energy_eV": 5.13, "electron_affinity_eV": 2.98, "ionisation_energy_hse06_eV": 5.43, "electron_affinity_hse06_eV": 2.71, "gap_at_face_eV": 1.31, "empty_surface_states_below_conduction_bottom_eV": 0.83, "tensile_surface_stress_averaged_over_directions_N_per_m": 0.7, "outer_atoms_move_out_from_slab_middle_A": {"As": 0.24}}, "structure": {"cell": {"a": 12.142, "b": 19.193, "c": 5.887}, "sites": [["La", "8c", 0.101, 0.0745, 0.0004], ["La", "8c", 0.1082, 0.2212, 0.5], ["As", "8c", 0.1259, 0.3939, 0.1117], ["O", "4a", 0, 0, 0.2569], ["O", "8c", 0.0004, 0.1559, 0.7553], ["S", "8c", 0.1325, 0.2784, 0.0021], ["S", "8c", 0.1605, 0.3757, 0.48], ["S", "8c", 0.202, 0.0758, 0.4996]], "relaxed_in": "r²SCAN", "starting_structure": "a calculated one from the Materials Project", "slab": {"atoms": 90, "thickness_A": 18.2, "surface_cell": {"a": 5.89, "b": 19.19, "gamma": 90.0}}}, "ground_state": {"method": "r²SCAN", "program": "dft", "energy_above_hull_meV_per_atom": 0, "magnetic_order": "none"}, "notes_on_the_results": {"notes": ["Relaxing forms new As–S bonds of 2.29 Å in place of severed ones.", "It moves S atoms by up to 1.5 Å, so the values are of a face that has rearranged, and may no longer end as it was cut.", "The surface stress isn't converged with thickness: a thinner slab gives 0.5 N/m.", "Another cut of this face gives 0.59 J/m²."]}, "run_times": {"this_property": ["The learned potential PET-OMat, first guess at the structure, which DFT may not use (30 atoms): 8 s on 4 vCPUs (AMD EPYC).", "The learned potential PET-OMat, screening and relaxations of candidate slabs, 4 runs: from 95 s (at most 128 atoms, 1 face) to 7.8 min (at most 128 atoms, 14 faces) on 16 vCPUs, summing to 14 min.", "r²SCAN relaxation in a fixed cell, 10 runs (cell with vacuum): from 32 s (60 atoms, 3 k-points, 7 steps) to 1.9 min (90 atoms, 9 k-points, 6 steps) on 16 vCPUs (AMD EPYC), summing to 12 min.", "r²SCAN single point, 15 runs (cell with vacuum): from 13 s (60 atoms, 3 k-points) to 76 s (90 atoms, 8 k-points) on 16 vCPUs (AMD EPYC), summing to 10 min.", "r²SCAN single point, 3 runs (30 atoms): from 33 s (32 k-points) to 65 s (24 k-points) on 4 vCPUs, summing to 2.3 min.", "r²SCAN single point with band energies, 5 runs (90 atoms, 8 k-points, cell with vacuum): from 2.8 min (bands at 18 k-points) to 3.9 min (bands at 13 k-points) on 16 vCPUs (AMD EPYC), summing to 16 min.", "r²SCAN single point with band energies (30 atoms, 16 k-points, bands at 1 k-point): 27 s on 4 vCPUs (Intel Xeon).", "HSE06 single point with band energies (30 atoms, 16 k-points, bands at 1 k-point): 32 s on 32 vCPUs (AMD EPYC).", "HSE06 single point, 5 runs (60 atoms, cell with vacuum): from 94 s (3 k-points) to 4.0 min (9 k-points) on 16 vCPUs, summing to 14 min.", "Together these used 18 vCPU-hours.", "These runs were for 5 cuts of its faces together."]}}